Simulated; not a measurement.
{"formula": "La3AgIn", "space_group": "Cmcm", "property": "relaxed structure and formation energy", "method": {"name": "r²SCAN", "program": "dft", "known_error": "On alloys and other crystals with few anions or none in our tests, it missed measured formation enthalpies by 0.05 eV per atom and volumes by 1.5% on average. Its competing phases and elements may have used any of our builds. Put on one zero, their energies agreed within 0.13 meV per atom in nine of ten, but about one magnetic run in fifty ended in another state."}, "notes": ["A learned potential took the relaxation's first steps, and DFT finished it. No distortion of lower symmetry was looked for, except any that an order of spins or orbitals brings, so the crystal may be unstable against one.", "The hull is built from a list of measured and predicted phases of these elements, in the same method. Most of those were relaxed by a learned potential and then loosely by DFT, which in a few left the potential's cell as it was.", "In our tests the cohesive energies of 22 transition metals missed by 0.4 eV per atom on average, and a compound carries its elements' errors in proportion.", "The states at the Fermi level are averaged over about 0.1 eV.", "A label such as La1 counts that element's sites, in the structure's order.", "The formation energy is relative to double hcp La, fcc Ag and tetragonal In.", "Our list of phases has no other structure of this formula, so none was compared.", "r²SCAN can give a metal moments that are too large, or that the real one lacks, and can choose the wrong order."], "caution": "Some of these results are doubtful; see the notes after them.", "structure": {"cell": {"a": 5.629, "b": 20.113, "c": 5.579}, "sites": [["La", "4c", 0, 0.0616, 0.25], ["La", "4c", 0, 0.2494, 0.25], ["La", "4c", 0, 0.4345, 0.25], ["Ag", "4c", 0, 0.6488, 0.25], ["In", "4c", 0, 0.8466, 0.25]], "relaxed_in": "r²SCAN", "before_relaxation": {"source": "a calculated one from the Alexandria database", "space_group": "Cmcm", "cell": {"a": 5.567, "b": 20.031, "c": 5.55}, "sites": [["La", "4c", 0, 0.0565, 0.25], ["La", "4c", 0, 0.2483, 0.25], ["La", "4c", 0, 0.4355, 0.25], ["Ag", "4c", 0, 0.6488, 0.25], ["In", "4c", 0, 0.8484, 0.25]]}}, "values": {"formation_energy_eV_per_atom": -0.361, "energy_above_hull_meV_per_atom": 44, "cohesive_energy_eV_per_atom": 3.77, "band_gap_eV": 0.0, "states_at_fermi_level_per_eV_per_atom": 0.78, "unenhanced_sommerfeld_coefficient_mJ_per_K2_per_mol_of_atoms": 1.85, "density_g_per_cm3": 6.72, "volume_Å3_per_atom": 31.58, "magnetic_order": "ferrimagnetic", "kind_of_order_is_decided_in_this_method": false, "net_moment_μB_per_formula_unit": 0.13, "dimensions_of_bonding": 3, "is_polar": false, "nearest_neighbours_Å": {"La–Ag": 3.25, "La–In": 3.32}, "neighbours": {"La1": "2 Ag at 3.32 Å, 2 In at 3.35 Å and 9 La at 3.73 to 3.96 Å", "La2": "4 In (2 at 3.39 and 2 at 3.43 Å), 4 Ag (2 at 3.46 and 2 at 3.47 Å) and 6 La (1 at 3.72, 1 at 3.78 and 4 at 3.96 Å)", "La3": "2 Ag at 3.25 Å, 2 In at 3.32 Å and 9 La at 3.72 to 3.96 Å", "Ag": "8 La at 3.25 to 3.47 Å", "In": "8 La at 3.32 to 3.43 Å [cube]"}, "shortest_distances_of_other_pairs_Å": {"Ag–In": 3.96}, "lowest_mixture_of_other_formulas": [{"formula": "La5In3", "space_group": "I4/mcm", "share_of_atoms": 0.4, "formation_energy_eV_per_atom": -0.547, "structure_is_by_analogy": true}, {"formula": "LaAg", "space_group": "Pnma", "share_of_atoms": 0.4, "formation_energy_eV_per_atom": -0.268, "structure_is_by_analogy": true}, {"formula": "La3In", "space_group": "P6_3/mmc", "share_of_atoms": 0.2, "formation_energy_eV_per_atom": -0.392, "structure_is_by_analogy": true}], "energy_above_that_mixture_meV_per_atom": 44}, "notes_on_the_results": {"notes": ["The La₃In in the mixture lies 6 meV per atom below a measured form, which is in space group Pm-3m (COD 1538828).", "The magnetic order is undecided, since the lowest states are too close to rank with confidence.", "In its magnetic order, a distortion shifts atoms by up to 0.03 Å, which is averaged out in the structure that is given."]}, "run_times": {"relaxation_and_ground_state": ["The learned potential PET-MAD, first guess at the structure, which DFT may not use (10 atoms): 12 s on 4 vCPUs (AMD EPYC).", "r²SCAN single point, 6 runs (10 atoms): from 16 s (144 k-points, light settings) to 53 s (144 k-points, spin-polarised, light settings) on 4 vCPUs (AMD EPYC), summing to 3.8 min.", "r²SCAN single point, 30 runs (spin-polarised): from 17 s (10 atoms, 192 k-points, light settings) to 6.0 min (40 atoms, 96 k-points) on 16 vCPUs, summing to 38 min.", "r²SCAN relaxation, 6 runs (spin-polarised): from 20 s (10 atoms, 128 k-points, 2 steps) to 3.5 min (40 atoms, 36 k-points, 4 steps) on 16 vCPUs (AMD EPYC), summing to 11 min.", "r²SCAN single point, 4 runs (10 atoms, 144 k-points, spin-polarised, light settings): 3.9 to 4.3 min each on 4 vCPUs (AMD EPYC), summing to 17 min.", "r²SCAN single point, 3 runs (20 atoms, 72 k-points, spin-polarised, light settings): 39 to 59 s each on 16 vCPUs (AMD EPYC), summing to 2.5 min.", "r²SCAN single point with band energies (20 atoms, 192 k-points, bands at 112 k-points, spin-polarised): 5.1 min on 16 vCPUs (AMD EPYC).", "Together these used 16 vCPU-hours."]}}